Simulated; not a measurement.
{"formula": "PbHfO3", "space_group": "Pbam", "property": "the elastic constants, and the bulk, shear and Young's moduli", "method": {"name": "small strains, starting from the crystal as relaxed in revPBE", "program": "our DFT code", "run_in": "revPBE", "as_run": ["Our DFT code strained the relaxed crystal, in revPBE."], "in_general": "The cell is strained slightly along each independent direction, its atoms are relaxed, and the elastic constants are read from the stresses, in the ground state's own method and magnetic order. The moduli are Hill's means for a dense polycrystal at 0 K. They say how a perfect crystal gives at first, and nothing of when it yields or breaks. Our DFT code, VASP or ABINIT gives the forces and stresses, and our own scripts fit the constants to them. Outside our DFT code they also relax the atoms, and they correct VASP's stress for its cutoff."}, "notes": ["Our DFT code strained the relaxed crystal, in revPBE."], "values": {"bulk_modulus_in_GPa": 104, "shear_modulus_in_GPa": 66, "Young's_modulus_in_GPa": 163}, "structure": {"cell": {"a": 5.98, "b": 11.885, "c": 8.317}, "sites": [["Pb", "4g", 0.1999, 0.1327, 0], ["Pb", "4h", 0.1928, 0.1267, 0.5], ["Hf", "8i", 0.2395, 0.3771, 0.2503], ["O", "4e", 0, 0, 0.2891], ["O", "4f", 0, 0.5, 0.2675], ["O", "4g", 0.2096, 0.8988, 0], ["O", "4h", 0.2293, 0.8479, 0.5], ["O", "8i", 0.0261, 0.241, 0.2241]], "relaxed_in": "revPBE", "starting_structure": "a measured one from the Crystallography Open Database"}, "notes_on_the_results": {"notes": ["Elastic constants in GPa (atoms relaxed under strains of about 1%, x along a and y in the plane of a and b): C₁₁ = 154, C₁₂ = 57.5, C₁₃ = 47.5, C₂₂ = 226, C₂₃ = 75.1, C₃₃ = 220, C₄₄ = 68.6, C₅₅ = 53.9, C₆₆ = 69.9.", "A polycrystal, by Hill's mean: bulk modulus 104 GPa, shear modulus 65.8 GPa, Young's modulus 163 GPa, Poisson's ratio 0.24."]}, "run_times": {"this_calculation": ["Our DFT code, revPBE relaxation in a fixed cell for the elastic constants, 7 runs (40 atoms, 36 k-points): from 29 s (3 steps) to 3.6 min (10 steps) on 16 vCPUs, summing to 11 min."]}}